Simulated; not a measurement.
{"formula": "SrCu2Ge2", "space_group": "I4/mmm", "property": "Raman spectrum", "method": {"name": "harmonic modes at Γ, from force constants by perturbation theory in r²SCAN", "program": "The DFT code, with our own scripts for the modes and their symmetries", "known_error": "In our tests on 8 metals, half of 23 measured Raman lines were met within 2.1%, but three were 13 to 15% off."}, "notes": ["Only a few kinds of bond are examined in naming a mode's motion, so it may also stretch others.", "The lines' areas aren't calculated.", "The k-points can move a metal's low modes far: in our tests a denser mesh raised one by half in one metal, and made a large imaginary one real in another."], "caution": "Some of these results are doubtful; see the notes after them.", "values": {"lines_allowed_by_symmetry": 4, "strongest_line_cm-1": null, "strongest_line_percent_of_area": null, "strongest_line_efficiency_1e-9_per_cm_per_sr": null, "total_efficiency_1e-9_per_cm_per_sr": null, "lines": [{"frequency_cm-1": 56, "symmetry": "Eg", "kinetic_energy_and_motion": "Cu 66%, Ge 34%"}, {"frequency_cm-1": 134, "symmetry": "B1g", "kinetic_energy_and_motion": "Cu 100%"}, {"frequency_cm-1": 190, "symmetry": "A1g", "kinetic_energy_and_motion": "Ge 100%; stretches Ge–Ge"}, {"frequency_cm-1": 204, "symmetry": "Eg", "kinetic_energy_and_motion": "Ge 66%, Cu 34%; stretches Cu–Ge"}], "optical_modes_by_where_symmetry_allows_them": {"Raman": "A1g + B1g + 2Eg", "infrared": "2A2u + 2Eu"}}, "structure": {"cell": {"a": 4.25, "c": 10.199}, "sites": [["Sr", "2a", 0, 0, 0], ["Cu", "4d", 0, 0.5, 0.25], ["Ge", "4e", 0, 0, 0.3728]], "relaxed_in": "r²SCAN", "starting_structure": "a calculated one from the Materials Project"}, "ground_state": {"method": "r²SCAN", "program": "dft", "energy_above_hull_meV_per_atom": 0, "magnetic_order": "none"}, "notes_on_the_results": {"notes": ["In r²SCAN the crystal has no gap, so any laser would be in resonance.", "A separate calculation of its harmonic spectrum, by frozen waves, found no imaginary mode at its own wavevectors."]}, "run_times": {"this_property": ["r²SCAN DFPT Γ-point phonons with their ground state (5 atoms, 972 k-points): 2.2 min on 16 vCPUs (AMD EPYC)."]}}